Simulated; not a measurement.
{"material": "amorphous SiO₂/largely crystalline HfO₂ with an oxide layer of 75% Pr and 25% Ba", "family": "dipole layers between amorphous silica and largely crystalline hafnia", "design": {"dopant": "Ba", "codopant": "Pr", "share": 75}, "added_cations_1e14_per_cm2": {"Ba": 1.81, "Pr": 5.44}, "method": "Learned potentials made this structure. NEP89 quenched the two films, and PET-MAD relaxed them, and then, with every mass set to 25 u, melted the middle of the stack at 5000 K, held it at 3200 K for 4.5 ps, cooled it to 1400 K in 9 ps and then to 100 K, and relaxed it. r²SCAN in our DFT code at 500 eV (PAW, Γ point, dipole correction) then relaxed it for up to 12 steps, towards 0.12 eV/Å. Atoms tagged 0 stayed where the potentials put them, and those tagged 2 moved as one body. The undoped stacks' and crystalline oxides' values were calculated beforehand in our DFT code, with the same PAW files. A threshold shift is the vacuum step of a blank, which is the same stack with a layer of HfO₂, less this stack's. The learned potential is poor for open 4f shells, so it melted La in place of Pr, and only the DFT relaxation tells the two apart. There Pr is trivalent, with its 4f electrons held in the core, so their levels are left out of the gap.", "check_against_measurements": "This method missed its check: for six elements, differences between mean shifts were 0.32 V off, where 0.25 was allowed and predicting no change gives 0.44. That supports a large change's direction, and not its size. The other quantities are unchecked. No measured shift was compared for Ba. No measured shift was compared for Pr.", "limits": "There is no silicon channel, gate metal or fixed charge, and the layer was put at the interface by hand. The potentials have no explicit long-range electrostatics. PET-MAD's energies favour large dipoles more than r²SCAN's do, so it probably exaggerates differences between layers. The slab's free faces can set its gap. The melt's height is fixed by an assumed volume for each oxide, which the added thickness mostly repeats.", "note": "This is one small glass. Its step scatters from glass to glass by 0.6 to 1.2 V, depending on the layer, so only the mean of many is a prediction. A state's shares are as our DFT code divides it among the atoms, and another division would give other shares.", "caution": "Some of these results are doubtful; see the notes after them.", "zero_of_the_shifts": "The blank only adds HfO₂ to HfO₂, which should shift nothing, yet its vacuum step lies 0.26 ± 0.05 V from that of the stack with no layer, for an unknown cause. So the zero of these shifts is unsure by about that much, and those from the blank were mostly more negative than the measured ones.", "threshold_shift_of_all_cells_V": {"mean": -0.905, "standard_error": 0.081, "cells": 128, "mean_from_the_stack_with_no_layer": -0.641}, "r2SCAN": {"vacuum_step_hafnia_less_silica_eV": 0.352, "slab_gap_eV": 3.643, "highest_filled_state_shares": {"Si": 0.02, "O": 0.95, "Hf": 0.02, "Pr": 0.01, "Ba": 0.0}, "lowest_empty_state_shares": {"Si": 0.31, "O": 0.66, "Hf": 0.0, "Pr": 0.01, "Ba": 0.01}, "threshold_shift_V": -1.6, "largest_force_left_eV_per_angstrom": 0.107, "dopants": {"Ba": {"effective_coordination_number": 6.98, "oxygen_bond_angstrom": 2.805, "share_of_its_oxygens_on_Si": 0.94, "share_of_its_oxygens_on_Hf": 0.12}, "Pr": {"effective_coordination_number": 5.44, "oxygen_bond_angstrom": 2.397, "share_of_its_oxygens_on_Si": 0.61, "share_of_its_oxygens_on_Hf": 0.5}}, "Si_O_Si_bridges": 39, "oxygens_on_one_Si": 18, "O_O_bonds": 0}, "structure_from_the_learned_potentials": {"cell_angstrom": [10.5, 10.5, 30.0], "elements": "Si O O O O O O Si O Si O O Si O Si Si O O O O O O O Si O Si Si Si O Si O O Si O Si O O O Si Si O O O O O O Si Si O O O O O O Si Si O O O O O Si Si O O O O Si O Si O Si Hf O O Hf O O Hf Hf Hf O O Hf O O Hf O O O O O O Hf Hf O O Hf O O O O O O O O Hf O O Hf O O Hf Hf O O Hf O O O O O O Hf O Hf O O O Hf O O O Hf Hf Hf Hf O O O O O Hf Hf Pr Pr O O Ba Pr Pr Ba O O Pr Pr O O O O O O O", "tags": "1110101010101110100110010101011000111110100101100001110011010011010000012111122211122211212122121112111211122212212212112221211112122121212122221111111111111111111", "positions_angstrom": [[4.766, 3.264, 14.491], [1.908, 10.299, 10.531], [10.218, 4.719, 11.395], [4.388, 4.452, 6.349], [1.916, 5.629, 10.014], [7.135, 4.186, 6.282], [2.341, 1.37, 12.552], [8.097, 5.47, 6.657], [5.901, 3.527, 13.363], [2.338, 1.19, 6.093], [6.293, 1.198, 10.096], [5.652, 2.505, 7.726], [5.618, 7.544, 9.905], [6.868, 6.541, 10.214], [1.865, 4.267, 13.538], [0.326, 8.301, 8.718], [4.419, 1.662, 14.523], [5.387, 7.601, 8.326], [7.51, 8.94, 7.26], [7.06, 0.087, 12.271], [1.57, 5.833, 13.81], [2.685, 3.723, 8.061], [7.8, 0.941, 7.85], [4.208, 0.335, 15.443], [9.202, 10.196, 5.704], [5.957, 10.456, 11.148], [0.176, 9.542, 6.036], [1.12, 4.355, 10.733], [9.549, 5.746, 5.956], [2.972, 0.807, 11.228], [8.567, 4.967, 14.509], [5.148, 8.707, 6.065], [6.307, 1.23, 8.498], [0.181, 9.492, 7.65], [2.533, 7.106, 10.252], [2.217, 4.052, 11.916], [10.256, 8.639, 10.191], [4.175, 6.965, 10.48], [7.362, 5.147, 9.441], [5.132, 10.328, 6.321], [7.579, 6.783, 16.223], [1.743, 5.409, 6.121], [5.978, 4.854, 8.563], [1.069, 3.013, 9.745], [0.517, 6.892, 7.928], [3.338, 1.848, 9.949], [8.632, 5.571, 16.036], [0.481, 6.482, 6.354], [0.49, 7.967, 5.568], [2.345, 2.781, 5.636], [3.814, 0.568, 5.776], [6.024, 8.98, 10.493], [2.015, 8.161, 9.141], [0.735, 3.211, 13.986], [2.765, 4.144, 6.491], [6.256, 7.944, 6.996], [7.512, 4.066, 10.589], [7.114, 0.862, 14.8], [8.501, 5.274, 8.233], [4.429, 0.186, 11.577], [6.557, 0.323, 5.658], [7.849, 10.387, 6.589], [7.995, 0.244, 13.614], [1.917, 7.817, 11.614], [1.267, 0.123, 5.464], [0.362, 9.627, 12.603], [5.297, 0.058, 7.947], [2.272, 2.344, 8.806], [1.971, 1.234, 7.677], [5.749, 4.013, 7.172], [7.004, 6.656, 6.377], [0.99, 9.166, 11.243], [10.02, 2.248, 24.101], [2.007, 0.404, 20.92], [7.31, 4.068, 20.886], [0.868, 5.522, 20.383], [5.2, 2.25, 18.324], [3.622, 3.996, 24.528], [2.18, 7.495, 23.006], [4.77, 5.744, 24.094], [5.98, 2.331, 20.31], [9.278, 8.441, 17.574], [4.511, 7.548, 20.647], [10.018, 5.747, 24.11], [6.02, 5.746, 22.509], [6.062, 0.494, 24.475], [1.209, 2.203, 20.282], [2.073, 3.971, 20.935], [8.87, 7.498, 24.536], [6.94, 9.199, 18.828], [8.874, 0.503, 24.536], [1.932, 5.739, 18.781], [8.871, 3.995, 24.531], [4.769, 9.242, 24.1], [0.741, 9.395, 20.375], [0.77, 9.24, 22.524], [2.466, 2.105, 18.746], [0.59, 7.817, 16.915], [8.463, 4.308, 17.123], [0.813, 3.998, 24.474], [7.098, 7.54, 20.876], [5.304, 0.264, 16.681], [9.613, 6.12, 19.6], [3.298, 9.244, 22.712], [9.316, 9.006, 20.155], [4.154, 9.243, 18.776], [3.129, 7.481, 18.979], [8.549, 2.248, 22.712], [0.814, 0.497, 24.474], [7.435, 7.497, 23.003], [5.135, 3.759, 15.989], [3.622, 7.495, 24.527], [10.021, 9.246, 24.111], [5.702, 5.848, 20.363], [8.548, 9.249, 22.725], [3.294, 5.745, 22.711], [8.464, 0.275, 19.2], [0.776, 2.246, 22.519], [7.151, 5.821, 18.941], [1.756, 7.494, 20.789], [0.768, 5.75, 22.522], [3.3, 2.244, 22.718], [6.063, 4.002, 24.475], [8.499, 4.278, 19.212], [3.622, 0.493, 24.531], [5.608, 9.283, 20.401], [7.72, 2.337, 19.058], [4.827, 4.011, 20.213], [3.383, 4.079, 14.148], [7.436, 0.498, 23.008], [10.152, 6.194, 16.221], [8.547, 5.748, 22.721], [6.062, 7.492, 24.47], [8.26, 7.563, 19.128], [7.433, 3.998, 23.002], [3.887, 0.681, 18.258], [4.769, 2.245, 24.107], [10.338, 0.788, 19.667], [6.023, 2.252, 22.524], [0.985, 8.637, 15.185], [0.812, 7.497, 24.484], [6.023, 9.241, 22.517], [2.184, 3.995, 23.002], [2.185, 0.494, 23.004], [8.654, 3.55, 12.74], [7.265, 9.144, 16.202], [4.75, 0.665, 20.263], [2.86, 0.598, 16.354], [4.828, 3.901, 11.134], [3.715, 4.162, 18.007], [3.008, 7.495, 14.7], [9.868, 7.208, 13.415], [4.588, 6.132, 18.594], [9.192, 1.315, 13.293], [0.896, 0.806, 14.177], [6.996, 2.299, 16.613], [4.212, 9.45, 14.624], [1.406, 8.791, 18.59], [8.462, 9.291, 14.142], [8.309, 0.489, 17.252], [2.67, 7.274, 16.847], [7.218, 0.478, 20.847], [10.317, 3.683, 19.828]]}, "structure_after_r2SCAN": {"cell_angstrom": [10.5, 10.5, 30.0], "elements": "Si O O O O O O Si O Si O O Si O Si Si O O O O O O O Si O Si Si Si O Si O O Si O Si O O O Si Si O O O O O O Si Si O O O O O O Si Si O O O O O Si Si O O O O Si O Si O Si Hf O O Hf O O Hf Hf Hf O O Hf O O Hf O O O O O O Hf Hf O O Hf O O O O O O O O Hf O O Hf O O Hf Hf O O Hf O O O O O O Hf O Hf O O O Hf O O O Hf Hf Hf Hf O O O O O Hf Hf Pr Pr O O Ba Pr Pr Ba O O Pr Pr O O O O O O O", "tags": "1110101010101110100110010101011000111110100101100001110011010011010000012111122211122211212122121112111211122212212212112221211112122121212122221111111111111111111", "positions_angstrom": [[4.911, 3.18, 14.407], [1.865, 10.304, 10.495], [10.17, 4.705, 11.379], [4.388, 4.452, 6.349], [1.902, 5.629, 10.059], [7.135, 4.186, 6.282], [2.397, 1.278, 12.565], [8.097, 5.47, 6.657], [6.125, 3.378, 13.334], [2.338, 1.19, 6.093], [6.292, 1.183, 10.088], [5.652, 2.505, 7.726], [5.628, 7.542, 9.909], [6.868, 6.518, 10.209], [2.036, 4.209, 13.518], [0.326, 8.301, 8.718], [4.499, 1.602, 14.442], [5.387, 7.601, 8.326], [7.51, 8.94, 7.26], [7.052, 0.151, 12.27], [1.758, 5.777, 13.766], [2.685, 3.723, 8.061], [7.8, 0.941, 7.85], [4.311, 0.274, 15.368], [9.202, 10.196, 5.704], [5.969, 10.436, 11.142], [0.176, 9.542, 6.036], [1.067, 4.331, 10.724], [9.549, 5.746, 5.956], [2.969, 0.763, 11.204], [8.62, 4.894, 14.412], [5.148, 8.707, 6.065], [6.307, 1.23, 8.498], [0.181, 9.492, 7.65], [2.521, 7.111, 10.266], [2.151, 3.934, 11.872], [10.244, 8.63, 10.182], [4.173, 6.994, 10.487], [7.357, 5.128, 9.442], [5.132, 10.328, 6.321], [7.576, 6.732, 16.036], [1.743, 5.409, 6.121], [5.978, 4.854, 8.563], [1.035, 3.014, 9.692], [0.517, 6.892, 7.928], [3.329, 1.847, 9.952], [8.633, 5.519, 15.93], [0.481, 6.482, 6.354], [0.49, 7.967, 5.568], [2.345, 2.781, 5.636], [3.814, 0.568, 5.776], [6.108, 8.956, 10.493], [2.016, 8.149, 9.129], [1.06, 3.146, 14.205], [2.765, 4.144, 6.491], [6.256, 7.944, 6.996], [7.476, 4.011, 10.551], [7.119, 0.784, 14.823], [8.501, 5.274, 8.233], [4.411, 0.076, 11.489], [6.557, 0.323, 5.658], [7.849, 10.387, 6.589], [8.002, 0.212, 13.622], [1.904, 7.844, 11.614], [1.267, 0.123, 5.464], [0.344, 9.638, 12.611], [5.297, 0.058, 7.947], [2.272, 2.344, 8.806], [1.971, 1.234, 7.677], [5.749, 4.013, 7.172], [7.004, 6.656, 6.377], [0.957, 9.188, 11.252], [10.054, 2.226, 24.028], [2.059, 0.386, 20.834], [7.359, 4.049, 20.802], [0.91, 5.487, 20.314], [5.237, 2.238, 18.266], [3.656, 3.975, 24.454], [2.214, 7.474, 22.933], [4.805, 5.723, 24.021], [6.031, 2.313, 20.243], [9.274, 8.366, 17.485], [4.55, 7.524, 20.59], [10.052, 5.726, 24.036], [6.054, 5.724, 22.436], [6.096, 0.473, 24.402], [1.25, 2.18, 20.204], [2.114, 3.937, 20.857], [8.905, 7.477, 24.463], [6.972, 9.161, 18.754], [8.908, 0.482, 24.462], [1.988, 5.684, 18.716], [8.906, 3.974, 24.458], [4.803, 9.221, 24.026], [0.785, 9.374, 20.312], [0.804, 9.219, 22.451], [2.492, 2.093, 18.634], [0.606, 7.743, 16.867], [8.446, 4.267, 17.03], [0.847, 3.977, 24.401], [7.133, 7.524, 20.81], [5.34, 0.251, 16.664], [9.672, 6.089, 19.495], [3.332, 9.222, 22.639], [9.362, 8.989, 20.09], [4.157, 9.222, 18.724], [3.168, 7.447, 18.917], [8.583, 2.227, 22.639], [0.848, 0.476, 24.401], [7.469, 7.476, 22.929], [5.147, 3.686, 15.917], [3.656, 7.474, 24.453], [10.055, 9.225, 24.038], [5.747, 5.83, 20.29], [8.582, 9.228, 22.652], [3.328, 5.724, 22.637], [8.516, 0.249, 19.146], [0.811, 2.225, 22.445], [7.203, 5.812, 18.869], [1.801, 7.465, 20.716], [0.802, 5.728, 22.449], [3.335, 2.223, 22.644], [6.097, 3.98, 24.401], [8.544, 4.264, 19.129], [3.657, 0.472, 24.457], [5.644, 9.25, 20.333], [7.767, 2.311, 18.982], [4.872, 3.994, 20.136], [3.674, 4.057, 13.787], [7.47, 0.477, 22.934], [10.16, 6.138, 16.126], [8.581, 5.727, 22.648], [6.096, 7.47, 24.397], [8.314, 7.54, 19.087], [7.467, 3.977, 22.929], [3.921, 0.663, 18.208], [4.803, 2.224, 24.033], [10.388, 0.761, 19.596], [6.057, 2.23, 22.451], [0.97, 8.639, 15.158], [0.846, 7.476, 24.411], [6.057, 9.22, 22.444], [2.218, 3.974, 22.928], [2.22, 0.473, 22.93], [8.538, 3.472, 12.679], [7.275, 9.108, 16.169], [4.793, 0.647, 20.171], [2.895, 0.478, 16.183], [4.774, 3.938, 11.211], [3.768, 4.133, 17.958], [2.979, 7.604, 14.625], [9.881, 7.146, 13.41], [4.647, 6.128, 18.53], [9.197, 1.304, 13.349], [0.946, 0.794, 14.235], [7.022, 2.25, 16.628], [4.461, 9.38, 14.577], [1.404, 8.732, 18.525], [8.434, 9.227, 14.074], [8.381, 0.441, 17.209], [2.684, 7.241, 16.781], [7.248, 0.458, 20.775], [10.352, 3.659, 19.764]]}, "notes_on_the_results": {"known_limit": "Where our DFT code holds a lanthanide's 4f shell in the core, it uses pslibrary's PAW files with an added f projector. That projector was set by agreement with VASP, so a repeat in VASP isn't wholly independent. "}, "run_times": ["melt and quench of 2 cells with the learned potential PET-MAD, 64 runs (163 atoms): 4,009 to 5,451 s each on 4 vCPUs (AMD EPYC).", "r²SCAN relaxation in our DFT code, 128 runs (163 atoms): 138 to 1,197 s each on 16 vCPUs (AMD EPYC, Intel Xeon).", "HSE06 single point in our DFT code, 4 runs (163 atoms): 580 to 788 s each on 16 vCPUs (AMD EPYC)."]}